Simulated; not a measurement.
{"subject": "A step of wet etching: the Si–Si bond of SiH(OH)–SiH₂ in the ring SiH(OH)(SiH₂)₅, attacked in water by F⁻, with 3 further water molecules", "context": "The cluster is a free molecule that stands for one site of amorphous silicon, with no lattice to hold it. The etchant is met in ammonium fluoride and buffered HF. Clusters and etchants are crossed systematically, so this needn't be a workable etch, and one step's rate isn't a film's etch rate.", "cluster_smiles": "O[SiH:1]1[SiH2][SiH2][SiH2][SiH2][SiH2:2]1", "etchant_smiles": "[F-:3]", "numbered_atoms": "1 is the centre, 2 leaves it, and 3 or an atom like it attacks. Protons on N, O, S and halogens are free to move, so the names are of the starting forms.", "total_charge": -1, "method": {"search": "A learned potential (OrbMol-v2), with a correction for the solvent that we fitted to DFT, searched at random for the complexes, intermediates and saddles, with protons passing directly or by way of the other molecules. It kept only paths on which the named etchant breaks the named bond, though a water may bind the centre too, and which leave the cluster's other bonds whole. So an attack by another of the molecules, on another bond or on a capping group may be faster. Most of that search ran on a quicker network that we taught to copy the potential, which then refined the lowest. All structures are closed shells, so no path by way of radicals, or of the solid's own electrons and holes, was searched.", "structures_and_vibrations": "B3LYP-D4 in PySCF, in a C-PCM continuum of water with SMD's radii (but at least 2 Å for metals), then converged the lowest candidates, followed each saddle downhill to both its ends by relaxations in short steps, and gave the vibrations, by differences of its forces. Its basis is def2-SVP on H to F, and def2-TZVP on heavier atoms without the main groups' f functions, with diffuse functions on N, chalcogens and halogens. Every structure, vibration and energy here is from DFT or beyond. ", "energies": "Final energies are single points by PySCF, in the def2-TZVPD basis with density fitting, in SMD's continuum of water at 25 °C, with SMD18's radii for Br and I and at least 2 Å for each metal. Elements past Kr have def2's scalar-relativistic core potentials, and there is no other relativity, no spin–orbit coupling and no counterpoise correction. The second continuum is C-PCM, with 1.2 times the van der Waals radii (1.32 Å for H, and at least 2.4 Å for metals) and no surface tensions. The values in a vacuum are on the same structures. There most ions with two or more negative charges don't bind their last electrons, which only the basis holds in. CCSD(T) is a composite estimate of its basis limit in a vacuum, with ωB97M-V's solvation energy added: Hartree–Fock in quadruple zeta, MP2's correlation extrapolated from triple and quadruple zeta (both by PySCF), and Psi4's DLPNO-CCSD(T) less its local MP2 in triple zeta, with its normal cut-offs, but for a tight one on pairs and looser ones on triples. The bases are jun-cc-pV(n+d)Z for H, B to F and Al to Cl, cc-pwCVnZ for the d block, and aug-cc-pwCVnZ less its highest diffuse shell for the heavier p block, with core potentials from Cu on. The d block's outer cores and the heavier p block's d shells are correlated, and other cores are frozen. On 14 small reactions of ours, the local approximation was 0.014 eV (0.6% of their mean size) from canonical CCSD(T) on average, and at most 0.04 eV (3%), and bound every complex a little too weakly.", "charges_and_bond_orders": "Charges, Wiberg's bond orders (both in intrinsic atomic orbitals) and frontier levels are ωB97M-V's in SMD. Atoms are numbered by their lines in that point's own structure, and angles are in degrees.", "free_energies": "A free energy adds to each method's energy the zero-point and thermal terms of a rigid rotor and harmonic oscillator, with Grimme's free-rotor entropy for soft modes, at 1 mol/L. Each state is the lowest arrangement that was found for it, with no symmetry number or entropy of conformers, so values are for one bond. Changes of conformer and of hydrogen bonds, the moves of protons away from an intermediate's centre or within the reactants' and products' complexes, and a metal's uptake of water are all taken to be fast.", "barriers_and_rates": "The barrier is the largest rise in free energy along the path, from the separate reactants, their complex, or any intermediate that is reached before that rise's top. B3LYP-D4, with estimated thermal terms, judges which minima off the path are so reached. But where such a minimum seemed deep enough to raise the barrier, and its way in lay within about 30 kJ/mol of that top, ωB97M-V at 25 °C settles it for all methods. Every method's barrier is along the path that is lowest by ωB97M-V, which needn't be its own lowest. Rates are Eyring's, with no tunnelling or recrossing. The continuum is that of pure water at 25 °C at every temperature, which is a rough stand-in for a hot or concentrated bath, and its own entropy is counted in the energy. Bringing molecules together costs a gas's entropy here, so a barrier from the separate reactants probably grows too fast with temperature, by roughly 15 kJ/mol in 100 K, and these rates give no reliable activation energy."}, "known_errors": "These calculations missed their check against measurements, in every method. On 31 measured rates of molecules in water, ωB97M-V's barriers are 13 kJ/mol (17%) off on average, which is over a hundredfold in rate. It orders 49 of 53 clearly different pairs of molecules' rates rightly, but its differences are about as far off as the measured ones are large. Against 19 etch rates of Si, Ge and their compounds, each taken as one site's barrier, it's 27 kJ/mol (30%) off, and orders only 16 of 21 clear pairs rightly, so it doesn't predict selectivities. Its 22 activation energies are 30 kJ/mol (51%) too low on average. No molecule tested an oxidation, fluoride's attack on Si, or any bond of Si or Ge but Si–O, and nothing tested HfO₂, ZrO₂, a low-k film or any III–V compound but AlN. For Si–Si and Si–H bonds, ωB97M-V's barriers are 4 kJ/mol (5%) off on average against five etch rates of silicon, in baths with no oxidant. In our own tests, three new searches in place of the one, with an earlier and less thorough way of following them up, moved 102 barriers by 4 kJ/mol (6%) on average, 13 of them by over 10, and by at most 26. Converging and vibrating the structures again in a triple-zeta basis on every atom moved 21 smaller cases' barriers by 1.2 kJ/mol (1.4%) on average, and by at most 4. The forces leave out the grid's response. Adding it, on a finer grid, moved 34 structures' free energies by 0.3 kJ/mol on average (0.4% of a typical barrier), and by at most 3.", "separate_reactants": {"about": "The zero of every level is the cluster alone at 1 mol/L, and the etchant together with its waters at 1 mol/L, each in the continuum.", "cluster": {"centre": "Si2", "centre's_charge": 0.71, "centre's_neighbours": [{"atoms": "Si2–Si7", "group": "SiH₂(Si), which leaves", "length_ang": 2.347, "bond_order": 0.97, "charge": 0.19}, {"atoms": "Si2–O1", "group": "OH", "length_ang": 1.676, "bond_order": 0.74, "charge": -0.91, "hydrogen_bonds_accepted": 0, "angle_from_the_leaving_atom": 105}, {"atoms": "Si2–Si3", "group": "SiH₂(Si)", "length_ang": 2.355, "bond_order": 0.95, "charge": 0.17, "angle_from_the_leaving_atom": 110}, {"atoms": "Si2–H9", "group": "H", "length_ang": 1.492, "bond_order": 0.91, "charge": -0.15, "angle_from_the_leaving_atom": 111}], "highest_filled_eV": -9.271, "lowest_empty_eV": 0.668}, "etchant_with_its_waters": {"molecules": "F⁻ + 3 H₂O", "highest_filled_eV": -11.043, "imaginary_modes_counted_as_real_per_cm": ["44i"]}}, "mechanism": "associative: the centre takes a new group, and the bond breaks afterwards", "lowest_path_found": [{"point": "the reactants' complex", "molecules": "Si₆H₁₂O + F⁻ + 3 H₂O", "free_energy_at_25_C_kJ_per_mol": {"ωB97M-V": 18.0, "PBE0-D3(BJ)": 15.0, "r²SCAN-D4": 10.9, "LC-ωPBE-D3(BJ)": 20.6, "ωB97M-V in C-PCM": 20.4}, "energy_without_thermal_terms_by_ωB97M-V_kJ_per_mol": -50.6, "centre": "Si2", "centre's_charge": 0.72, "centre's_neighbours": [{"atoms": "Si2–Si7", "group": "SiH₂(Si), which leaves", "length_ang": 2.356, "bond_order": 0.96, "charge": 0.16}, {"atoms": "Si2–O1", "group": "OH", "length_ang": 1.657, "bond_order": 0.77, "charge": -0.92, "hydrogen_bonds_accepted": 1, "angle_from_the_leaving_atom": 113}, {"atoms": "Si2–Si3", "group": "SiH₂(Si)", "length_ang": 2.358, "bond_order": 0.95, "charge": 0.16, "angle_from_the_leaving_atom": 109}, {"atoms": "Si2–H13", "group": "H", "length_ang": 1.493, "bond_order": 0.91, "charge": -0.15, "angle_from_the_leaving_atom": 108}], "imaginary_modes_counted_as_real_per_cm": ["14i"]}, {"point": "saddle 1", "what": "Between the two ends of its descents, Si2–F8 forms.", "unstable_mode_per_cm": "90i", "that_mode_mostly_changes": ["Si2–F8"], "free_energy_at_25_C_kJ_per_mol": {"ωB97M-V": 36.9, "PBE0-D3(BJ)": 49.5, "r²SCAN-D4": 38.5, "LC-ωPBE-D3(BJ)": 48.6, "ωB97M-V in C-PCM": 37.9}, "energy_without_thermal_terms_by_ωB97M-V_kJ_per_mol": -35.0, "centre": "Si2", "centre's_charge": 0.76, "centre's_neighbours": [{"atoms": "Si2–Si7", "group": "SiH₂(Si), which leaves", "length_ang": 2.347, "bond_order": 0.95, "charge": 0.18}, {"atoms": "Si2–O1", "group": "OH", "length_ang": 1.7, "bond_order": 0.7, "charge": -0.87, "hydrogen_bonds_accepted": 1, "angle_from_the_leaving_atom": 118}, {"atoms": "Si2–Si3", "group": "SiH₂(Si)", "length_ang": 2.346, "bond_order": 0.94, "charge": 0.19, "angle_from_the_leaving_atom": 115}, {"atoms": "Si2–F8", "group": "F", "length_ang": 2.197, "bond_order": 0.17, "charge": -0.65, "hydrogen_bonds_accepted": 2, "angle_from_the_leaving_atom": 81}, {"atoms": "Si2–H13", "group": "H", "length_ang": 1.523, "bond_order": 0.84, "charge": -0.23, "angle_from_the_leaving_atom": 100}]}, {"point": "intermediate 1", "what": "an adduct", "molecules": "Si₆H₁₂OF⁻ + 3 H₂O", "free_energy_at_25_C_kJ_per_mol": {"ωB97M-V": 30.5, "PBE0-D3(BJ)": 41.3, "r²SCAN-D4": 34.5, "LC-ωPBE-D3(BJ)": 40.4, "ωB97M-V in C-PCM": 26.6}, "energy_without_thermal_terms_by_ωB97M-V_kJ_per_mol": -44.8, "centre": "Si2", "centre's_charge": 0.77, "centre's_neighbours": [{"atoms": "Si2–Si7", "group": "SiH₂(Si), which leaves", "length_ang": 2.361, "bond_order": 0.94, "charge": 0.14}, {"atoms": "Si2–O1", "group": "OH", "length_ang": 1.801, "bond_order": 0.53, "charge": -0.91, "hydrogen_bonds_accepted": 1, "angle_from_the_leaving_atom": 96}, {"atoms": "Si2–Si3", "group": "SiH₂(Si)", "length_ang": 2.354, "bond_order": 0.94, "charge": 0.18, "angle_from_the_leaving_atom": 114}, {"atoms": "Si2–F8", "group": "F", "length_ang": 1.922, "bond_order": 0.32, "charge": -0.66, "hydrogen_bonds_accepted": 1, "angle_from_the_leaving_atom": 87}, {"atoms": "Si2–H13", "group": "H", "length_ang": 1.484, "bond_order": 0.9, "charge": -0.17, "angle_from_the_leaving_atom": 122}]}, {"point": "held point 1", "what": "No lower saddle was found for this part, in which Si2–Si7 breaks. In its place this is the structure relaxed with Si2–Si7 held apart, from which DFT falls to the bonded side when it's let go.", "force_left_on_that_bond_eV_per_ang": 0.04, "free_energy_at_25_C_kJ_per_mol": {"ωB97M-V": 43.6, "PBE0-D3(BJ)": 51.9, "r²SCAN-D4": 45.0, "LC-ωPBE-D3(BJ)": 73.1, "ωB97M-V in C-PCM": 35.7}, "energy_without_thermal_terms_by_ωB97M-V_kJ_per_mol": -28.2, "centre": "Si2", "centre's_charge": 1.29, "centre's_neighbours": [{"atoms": "Si2–Si7", "group": "SiH₂(Si), which leaves", "length_ang": 3.819, "bond_order": 0.06, "charge": -0.35}, {"atoms": "Si2–O1", "group": "OH", "length_ang": 1.642, "bond_order": 0.76, "charge": -0.91, "hydrogen_bonds_accepted": 1, "angle_from_the_leaving_atom": 92}, {"atoms": "Si2–Si3", "group": "SiH₂(Si)", "length_ang": 2.351, "bond_order": 0.93, "charge": 0.12, "angle_from_the_leaving_atom": 71}, {"atoms": "Si2–F8", "group": "F", "length_ang": 1.642, "bond_order": 0.59, "charge": -0.6, "hydrogen_bonds_accepted": 0, "angle_from_the_leaving_atom": 165}, {"atoms": "Si2–H13", "group": "H", "length_ang": 1.481, "bond_order": 0.87, "charge": -0.19, "angle_from_the_leaving_atom": 66}]}, {"point": "intermediate 2", "what": "an intermediate with the bond broken and a new group on the centre", "molecules": "Si₆H₁₂OF⁻ + 3 H₂O", "free_energy_at_25_C_kJ_per_mol": {"ωB97M-V": 35.7, "PBE0-D3(BJ)": 43.6, "r²SCAN-D4": 34.4, "LC-ωPBE-D3(BJ)": 62.3, "ωB97M-V in C-PCM": 31.0}, "energy_without_thermal_terms_by_ωB97M-V_kJ_per_mol": -28.8, "centre": "Si2", "centre's_charge": 1.28, "centre's_neighbours": [{"atoms": "Si2–Si7", "group": "SiH₂(Si), which leaves", "length_ang": 4.123, "bond_order": 0, "charge": -0.29}, {"atoms": "Si2–O1", "group": "OH", "length_ang": 1.64, "bond_order": 0.79, "charge": -0.89, "hydrogen_bonds_accepted": 2, "angle_from_the_leaving_atom": 44}, {"atoms": "Si2–Si3", "group": "SiH₂(Si)", "length_ang": 2.345, "bond_order": 0.94, "charge": 0.13, "angle_from_the_leaving_atom": 73}, {"atoms": "Si2–F8", "group": "F", "length_ang": 1.637, "bond_order": 0.6, "charge": -0.6, "hydrogen_bonds_accepted": 0, "angle_from_the_leaving_atom": 103}, {"atoms": "Si2–H13", "group": "H", "length_ang": 1.481, "bond_order": 0.89, "charge": -0.18, "angle_from_the_leaving_atom": 146}]}, {"point": "saddle 2", "what": "Between the two ends of its descents, H12 moves from O1 to Si7.", "unstable_mode_per_cm": "827i", "that_mode_mostly_changes": ["O1–H12", "Si7–H12"], "free_energy_at_25_C_kJ_per_mol": {"ωB97M-V": 39.4, "PBE0-D3(BJ)": 43.5, "r²SCAN-D4": 29.6, "LC-ωPBE-D3(BJ)": 61.7, "ωB97M-V in C-PCM": 34.2}, "energy_without_thermal_terms_by_ωB97M-V_kJ_per_mol": -18.6, "centre": "Si2", "centre's_charge": 1.28, "centre's_neighbours": [{"atoms": "Si2–Si7", "group": "SiH₂(Si), which leaves", "length_ang": 4.065, "bond_order": 0, "charge": -0.15}, {"atoms": "Si2–O1", "group": "OH", "length_ang": 1.624, "bond_order": 0.84, "charge": -0.93, "hydrogen_bonds_accepted": 2, "angle_from_the_leaving_atom": 43}, {"atoms": "Si2–Si3", "group": "SiH₂(Si)", "length_ang": 2.349, "bond_order": 0.93, "charge": 0.12, "angle_from_the_leaving_atom": 74}, {"atoms": "Si2–F8", "group": "F", "length_ang": 1.642, "bond_order": 0.59, "charge": -0.6, "hydrogen_bonds_accepted": 0, "angle_from_the_leaving_atom": 104}, {"atoms": "Si2–H13", "group": "H", "length_ang": 1.484, "bond_order": 0.88, "charge": -0.19, "angle_from_the_leaving_atom": 146}], "other_changing_bonds": [{"atoms": "O1–H12", "length_ang": 1.184, "bond_order": 0.44}, {"atoms": "Si7–H12", "length_ang": 1.893, "bond_order": 0.47}]}, {"point": "the products' complex", "molecules": "Si₆H₁₂OF⁻ + 3 H₂O", "free_energy_at_25_C_kJ_per_mol": {"ωB97M-V": -55.7, "PBE0-D3(BJ)": -34.7, "r²SCAN-D4": -52.7, "LC-ωPBE-D3(BJ)": -35.1, "ωB97M-V in C-PCM": -58.1}, "energy_without_thermal_terms_by_ωB97M-V_kJ_per_mol": -118.0, "centre": "Si2", "centre's_charge": 1.28, "centre's_neighbours": [{"atoms": "Si2–Si7", "group": "SiH₃(Si), which leaves", "length_ang": 4.245, "bond_order": 0, "charge": 0.4}, {"atoms": "Si2–O1", "group": "O", "length_ang": 1.584, "bond_order": 1.0, "charge": -1.06, "hydrogen_bonds_accepted": 2}, {"atoms": "Si2–Si3", "group": "SiH₂(Si)", "length_ang": 2.366, "bond_order": 0.89, "charge": 0.1}, {"atoms": "Si2–F8", "group": "F", "length_ang": 1.657, "bond_order": 0.56, "charge": -0.61, "hydrogen_bonds_accepted": 0}, {"atoms": "Si2–H13", "group": "H", "length_ang": 1.494, "bond_order": 0.84, "charge": -0.22}]}], "barrier": {"at_25_C_kJ_per_mol": {"ωB97M-V": 43.6, "PBE0-D3(BJ)": 51.9, "r²SCAN-D4": 45.0, "LC-ωPBE-D3(BJ)": 73.1, "ωB97M-V in C-PCM": 37.9}, "range_over_the_methods_kJ_per_mol": 35.2, "that_range_as_percent_of_ωB97M-V's_barrier": 81, "by_ωB97M-V_it_runs": "from the separate reactants to held point 1", "its_parts_by_ωB97M-V_kJ_per_mol": {"energy_in_a_vacuum": -137.6, "the_continuum": 109.4, "zero_point_energy": 10.3, "thermal_enthalpy": -4.1, "minus_T_times_entropy": 65.6}, "the_same_rise_by_the_structures'_B3LYP-D4_kJ_per_mol": 72.8}, "rates": [{"celsius": 25, "barrier_by_ωB97M-V_kJ_per_mol": 43.6, "log10_of_the_rate_per_second_with_1_mol_per_L_of_etchant": {"ωB97M-V": 5.2, "PBE0-D3(BJ)": 3.7, "r²SCAN-D4": 4.9, "LC-ωPBE-D3(BJ)": 0.0, "ωB97M-V in C-PCM": 6.1}, "log10_of_the_dilute_rate_constant_from_the_separate_reactants_by_ωB97M-V_L_per_mol_s": 5.2}, {"celsius": 80, "barrier_by_ωB97M-V_kJ_per_mol": 55.4, "log10_of_the_rate_per_second_with_1_mol_per_L_of_etchant": {"ωB97M-V": 4.7, "PBE0-D3(BJ)": 3.4, "r²SCAN-D4": 4.5, "LC-ωPBE-D3(BJ)": 0.3, "ωB97M-V in C-PCM": 5.6}}], "net_reaction": {"about": "That bond's reaction with the neutral reagent, between separate molecules in the continuum with no explicit water, each at 1 mol/L but for water, which is pure. Against eight measured equilibria, ωB97M-V's net reactions are 28 kJ/mol (109%) too favourable for the four in which HF replaces a borate's OH, and 6 (47%) off on average for the rest. Against the NBS tables (Wagman et al., J. Phys. Chem. Ref. Data 11, Suppl. 2, 1982), ωB97M-V in SMD hydrates a lone HF 14 kJ/mol (43%) too weakly, and a water 4 kJ/mol (16%) too strongly, which by itself makes the side with HF too high.", "smiles": "F + O[SiH]1[SiH2][SiH2][SiH2][SiH2][SiH2]1 >> O[SiH](F)[SiH2][SiH2][SiH2][SiH2][SiH3]", "free_energy_at_25_C_kJ_per_mol": {"ωB97M-V": -112.0, "PBE0-D3(BJ)": -89.5, "r²SCAN-D4": -106.6, "LC-ωPBE-D3(BJ)": -97.1, "CCSD(T)": -102.9, "ωB97M-V in C-PCM": -108.6}, "energy_without_thermal_terms_by_ωB97M-V_kJ_per_mol": -145.0}, "starts_in_the_search": 9323, "doubts": ["Some of these results are doubtful; see the notes after them."], "series": ["SiH(OH) in a ring of SiH₂, in which what changes is the ring's size", "SiH(OH)–SiH₂ in the ring SiH(OH)(SiH₂)₅ with each etchant"], "structures_ang": {"the separate cluster": ["O 2.483 -0.339 1.114", "Si 2.031 -0.106 -0.483", "Si 0.535 -1.789 -1.171", "Si -1.268 -1.851 0.333", "Si -2.353 0.231 0.339", "Si -0.854 1.923 0.979", "Si 0.951 1.977 -0.522", "H 2.892 -1.185 1.354", "H 3.239 -0.104 -1.359", "H 1.214 -3.115 -1.232", "H 0.030 -1.465 -2.534", "H -2.225 -2.936 -0.023", "H -0.749 -2.132 1.701", "H -3.530 0.206 1.253", "H -2.848 0.522 -1.035", "H -1.545 3.243 1.021", "H -0.342 1.631 2.346", "H 1.898 3.077 -0.181", "H 0.439 2.212 -1.900"], "the reactants' complex": ["O -2.154 0.558 -0.937", "Si -1.098 -0.278 -1.901", "Si -0.834 -2.496 -1.145", "Si 0.406 -2.637 0.845", "Si 2.515 -1.667 0.507", "Si 2.236 0.599 -0.038", "Si 1.016 0.754 -2.038", "F -1.318 2.416 0.485", "O 0.433 4.279 -0.011", "O -3.143 -0.650 1.412", "O -1.128 0.938 2.622", "H -1.805 1.342 -0.381", "H -1.675 -0.341 -3.277", "H -0.083 -3.246 -2.194", "H -2.160 -3.158 -0.983", "H 0.548 -4.060 1.265", "H -0.284 -1.907 1.941", "H 3.197 -2.359 -0.622", "H 3.369 -1.820 1.718", "H 3.560 1.268 -0.190", "H 1.513 1.272 1.073", "H 1.787 0.019 -3.083", "H 0.894 2.170 -2.482", "H 1.267 3.981 0.380", "H -2.473 -0.191 1.965", "H -2.931 -0.315 0.515", "H -0.214 3.547 0.182", "H -1.147 1.535 1.824", "H -0.295 0.449 2.545"], "saddle 1": ["O -0.783 -2.424 0.771", "Si 0.328 -1.772 -0.339", "Si 2.208 -0.641 0.493", "Si 2.664 1.212 -0.872", "Si 0.742 2.526 -1.158", "Si -0.916 1.351 -2.342", "Si -0.494 -0.955 -2.380", "F -0.593 0.085 0.389", "O -1.143 -1.478 3.373", "O -3.222 -0.139 0.582", "O -0.521 1.220 2.732", "H -0.754 -3.392 0.793", "H 0.937 -3.087 -0.807", "H 1.984 -0.157 1.883", "H 3.426 -1.507 0.538", "H 3.787 2.032 -0.330", "H 3.094 0.728 -2.216", "H 0.234 2.970 0.167", "H 1.114 3.764 -1.907", "H -2.247 1.622 -1.734", "H -0.976 1.892 -3.734", "H -1.739 -1.684 -2.772", "H 0.504 -1.248 -3.455", "H -1.016 -1.812 2.458", "H -0.933 -0.523 3.298", "H -2.238 -0.070 0.502", "H -3.358 -0.764 1.308", "H 0.404 1.407 2.949", "H -0.494 0.846 1.811"], "intermediate 1": ["O -0.111 0.330 -2.695", "Si -0.637 -0.192 -1.054", "Si -0.368 -2.518 -1.298", "Si 1.369 -3.220 0.120", "Si 1.062 -2.351 2.279", "Si 1.353 -0.014 2.277", "Si 1.125 0.861 0.112", "F -1.356 -0.644 0.670", "O -2.247 1.661 1.638", "O -2.050 3.628 -0.394", "O -0.525 3.003 -2.701", "H 0.790 0.075 -2.947", "H -1.947 0.465 -1.282", "H -0.040 -2.951 -2.690", "H -1.595 -3.266 -0.895", "H 1.491 -4.707 0.168", "H 2.667 -2.699 -0.400", "H -0.300 -2.705 2.766", "H 2.033 -2.984 3.220", "H 2.696 0.296 2.851", "H 0.350 0.605 3.191", "H 0.965 2.344 0.197", "H 2.413 0.642 -0.617", "H -1.943 0.770 1.339", "H -1.670 1.882 2.384", "H -1.496 3.331 -1.148", "H -2.047 2.894 0.258", "H -0.321 2.031 -2.754", "H 0.338 3.431 -2.593"], "held point 1": ["O -0.263 -0.213 2.721", "Si -1.336 -1.279 2.081", "Si -0.679 -2.261 0.048", "Si 1.026 -1.156 -1.138", "Si 0.200 -0.498 -3.236", "Si -1.183 1.370 -2.879", "Si -2.220 1.100 -0.772", "F -1.310 -2.491 3.189", "O -0.125 2.182 1.676", "O 2.614 2.007 1.275", "O 2.510 -0.430 2.590", "H -0.232 0.734 2.370", "H -2.725 -0.765 2.134", "H -0.214 -3.647 0.361", "H -1.882 -2.414 -0.813", "H 1.514 0.025 -0.383", "H 2.179 -2.096 -1.265", "H -0.567 -1.655 -3.785", "H 1.330 -0.254 -4.181", "H -0.231 2.528 -2.852", "H -1.980 1.580 -4.135", "H -3.175 -0.019 -1.152", "H -3.218 2.250 -0.859", "H -0.637 1.895 0.875", "H 2.668 1.118 1.703", "H 2.825 1.844 0.343", "H 0.826 2.192 1.411", "H 2.756 -1.173 2.018", "H 1.529 -0.475 2.655"], "intermediate 2": ["O -0.275 -0.275 1.920", "Si -1.097 -1.693 1.980", "Si -1.870 -2.355 -0.133", "Si -0.056 -2.373 -1.638", "Si -0.214 -0.650 -3.225", "Si 0.153 1.449 -2.234", "Si -1.249 1.703 -0.354", "F -2.376 -1.508 2.986", "O 2.366 -0.054 0.966", "O 0.673 1.865 3.580", "O 2.335 2.662 1.416", "H -0.635 0.405 1.205", "H -0.226 -2.687 2.646", "H -2.442 -3.726 -0.006", "H -2.955 -1.454 -0.603", "H 1.207 -2.235 -0.858", "H -0.010 -3.710 -2.299", "H -1.583 -0.728 -3.813", "H 0.740 -0.952 -4.334", "H 1.600 1.435 -1.847", "H 0.080 2.443 -3.357", "H -2.585 1.673 -1.076", "H -1.123 3.205 -0.154", "H 2.343 -0.335 0.039", "H 1.243 2.241 2.875", "H 0.291 1.071 3.155", "H 1.458 -0.227 1.299", "H 2.392 1.715 1.139", "H 1.812 3.092 0.723"], "saddle 2": ["O -0.275 -0.241 1.889", "Si -1.064 -1.657 1.979", "Si -1.855 -2.354 -0.121", "Si -0.056 -2.399 -1.643", "Si -0.219 -0.673 -3.227", "Si 0.171 1.425 -2.246", "Si -1.177 1.686 -0.331", "F -2.348 -1.497 2.991", "O 2.327 -0.044 0.976", "O 0.591 1.849 3.545", "O 2.356 2.663 1.452", "H -0.669 0.501 1.055", "H -0.205 -2.676 2.634", "H -2.441 -3.719 0.009", "H -2.930 -1.450 -0.612", "H 1.220 -2.268 -0.884", "H -0.024 -3.729 -2.316", "H -1.595 -0.732 -3.801", "H 0.725 -0.962 -4.348", "H 1.623 1.433 -1.886", "H 0.037 2.439 -3.341", "H -2.559 1.624 -0.940", "H -1.045 3.168 -0.055", "H 2.317 -0.327 0.049", "H 1.199 2.243 2.884", "H 0.234 1.065 3.076", "H 1.406 -0.201 1.295", "H 2.391 1.717 1.166", "H 1.865 3.117 0.752"], "the products' complex": ["O 0.433 -0.400 1.615", "Si -0.754 -1.404 1.920", "Si -1.691 -2.411 -0.006", "Si -0.181 -2.311 -1.803", "Si -0.353 -0.284 -2.975", "Si -0.143 1.639 -1.644", "Si -2.046 1.968 -0.312", "F -0.218 -2.696 2.808", "O 2.805 -0.714 0.559", "O 0.723 2.080 2.383", "O 3.325 1.944 1.315", "H -2.308 0.814 0.581", "H -1.811 -0.829 2.805", "H -2.052 -3.836 0.254", "H -2.946 -1.721 -0.421", "H 1.214 -2.476 -1.310", "H -0.438 -3.417 -2.770", "H -1.690 -0.241 -3.633", "H 0.673 -0.246 -4.056", "H 1.089 1.572 -0.818", "H -0.020 2.820 -2.546", "H -3.228 2.139 -1.199", "H -1.913 3.191 0.524", "H 2.697 -0.860 -0.392", "H 0.559 1.116 2.133", "H 0.712 2.095 3.351", "H 1.867 -0.654 0.923", "H 2.447 2.101 1.729", "H 3.246 1.021 0.984"]}, "notes_on_the_results": {"doubts": ["The highest point of the climb is held point 1, and no saddle, so the barrier is only a rough one."]}, "run_times": ["search by a learned potential (OrbMol-v2) plus a model of solvation (29 atoms): 662 s on 32 vCPUs (AMD EPYC).", "convergence of saddles, with the descents to their ends, by B3LYP-D4 in C-PCM water, in PySCF, 4 runs (29 atoms): 647 to 950 s each on 16 vCPUs (AMD EPYC, Intel Xeon).", "relaxation of the lowest candidates by B3LYP-D4 in C-PCM water, in PySCF, 5 runs (29 atoms): 55 to 694 s each on 16 vCPUs (AMD EPYC, Intel Xeon).", "vibrations by B3LYP-D4 in C-PCM water, in PySCF, 7 runs (29 atoms): 688 to 1,281 s each on 32 vCPUs (AMD EPYC, Intel Xeon).", "def2-TZVPD single points in PySCF, in four functionals in SMD water, and in ωB97M-V also in C-PCM and a vacuum, 9 runs (29 atoms): 518 to 1,181 s each on 8 vCPUs (AMD EPYC, Intel Xeon).", "search by a learned potential (OrbMol-v2) plus a model of solvation, 3 runs (10 to 21 atoms): 170 to 276 s each on 16 vCPUs (AMD EPYC, Intel Xeon).", "relaxation of the lowest candidates by B3LYP-D4 in C-PCM water, in PySCF, 2 runs (19 to 21 atoms): 246 to 350 s each on 8 vCPUs (AMD EPYC).", "vibrations by B3LYP-D4 in C-PCM water, in PySCF, 2 runs (19 to 21 atoms): 294 to 362 s each on 16 vCPUs (AMD EPYC).", "relaxation of the lowest candidates by B3LYP-D4 in C-PCM water, in PySCF, 2 runs (2 to 10 atoms): 12 to 149 s each on 4 vCPUs (AMD EPYC, Intel Xeon).", "vibrations by B3LYP-D4 in C-PCM water, in PySCF, 2 runs (2 to 10 atoms): 7 to 75 s each on 4 vCPUs (AMD EPYC, Intel Xeon).", "search by a learned potential (OrbMol-v2) plus a model of solvation (2 atoms): 11 s on 4 vCPUs (AMD EPYC).", "def2-TZVPD single points in PySCF, in four functionals in SMD water, and in ωB97M-V also in C-PCM and a vacuum, 4 runs (2 to 21 atoms): 11 to 654 s each on 4 vCPUs (AMD EPYC, Intel Xeon)."]}